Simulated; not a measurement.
{"formula": "Na3Np3PuS8", "space_group": "R-3m", "property": "relaxed structure and formation energy", "method": {"name": "r²SCAN", "program": "dft", "known_error": "On compounds of Pa to Cm in our tests, with or without rVV10, it missed over 50 measured formation enthalpies by 0.07 to 0.08 eV per atom and 147 volumes by 2.2% on average."}, "notes": ["A learned potential took the relaxation's first steps, and DFT finished it. No distortion of lower symmetry was looked for, except any that an order of spins or orbitals brings, so the crystal may be unstable against one.", "The values with spin–orbit coupling rest on a further run, with no atom moved and the spins started along c. All the others leave it out. With Pa to Cm we haven't tested the coupling's effect on the formation energy against measurement, and it can differ much between functionals and between programs.", "The hull is built from a list of measured and predicted phases of these elements, in the same method. Most of those were relaxed by a learned potential and then loosely by DFT, which in a few left the potential's cell as it was.", "In our tests the cohesive energies of Th to Cm missed by up to 1 eV per atom.", "The density takes Pu's mass number as 244.", "The states at the Fermi level are averaged over about 0.1 eV.", "A label such as S1 counts that element's sites, in the structure's order.", "Our list of phases has no other structure of this formula, so none was compared.", "A partly filled 5f shell has several states in r²SCAN, and a calculation can end in one that is up to 0.1 eV per atom above the lowest, with another gap and another ranking of the magnetic orders.", "The moments on neptunium and plutonium are the spins alone, without the orbital moment, which opposes the spin and is usually as large or larger. The real moments on neptunium and plutonium, and their order, may be quite different, or they may vanish. With five 5f electrons plutonium's real moment is about 1 μB at most, and with six it is zero, so a larger spin here doesn't mean a larger real moment.", "Neptunium and plutonium have no stable isotopes, so this crystal is radioactive.", "r²SCAN puts the filled 5f levels of neptunium and plutonium too high and the empty ones too low, which can close a gap, and then makes its magnetic order unreliable.", "r²SCAN can give a metal moments that are too large, or that the real one lacks, and can choose the wrong order."], "caution": "Some of these results are doubtful; see the notes after them.", "structure": {"cell": {"a": 8.16, "c": 19.749}, "sites": [["Na", "9d", 0.5, 0, 0.5], ["Np", "9e", 0.5, 0, 0], ["Pu", "3a", 0, 0, 0], ["S", "6c", 0, 0, 0.2558], ["S", "18h", 0.1689, 0.8311, 0.5925]], "relaxed_in": "r²SCAN", "before_relaxation": {"source": "a calculated one from the Alexandria database", "space_group": "R-3m", "cell": {"a": 8.032, "c": 19.916}, "sites": [["Na", "9d", 0.5, 0, 0.5], ["Np", "9e", 0.5, 0, 0], ["Pu", "3a", 0, 0, 0], ["S", "6c", 0, 0, 0.258], ["S", "18h", 0.1657, 0.8343, 0.5939]]}}, "values": {"formation_energy_eV_per_atom": -1.913, "energy_above_hull_meV_per_atom": 29, "cohesive_energy_eV_per_atom": 4.79, "band_gap_eV": 0.0, "states_at_fermi_level_per_eV_per_atom": 0.46, "unenhanced_sommerfeld_coefficient_mJ_per_K2_per_mol_of_atoms": 1.09, "density_g_per_cm3": 5.6, "volume_Å3_per_atom": 25.31, "magnetic_order": "ferromagnetic", "kind_of_order_is_decided_in_this_method": false, "net_moment_μB_per_formula_unit": 16.0, "formation_energy_with_spin_orbit_eV_per_atom": -1.864, "band_gap_with_spin_orbit_eV": 0.0, "states_at_fermi_level_with_spin_orbit_per_eV_per_atom": 0.45, "dimensions_of_bonding": 3, "is_polar": false, "nearest_neighbours_Å": {"Pu–S": 2.75, "Np–S": 2.79, "Na–S": 2.94}, "neighbours": {"Na": "6 S (2 at 2.94 and 4 at 2.97 Å) [NaS₆ octahedron, angles 85 to 95°]", "Np": "6 S (4 at 2.79 and 2 at 2.81 Å) [NpS₆ octahedron, angles 84 to 96°]", "Pu": "6 S at 2.75 Å [PuS₆ octahedron, angles 86 to 94°]", "S1": "3 Np at 2.81 Å and 3 Na at 2.94 Å", "S2": "1 Pu at 2.75 Å, 2 Np at 2.79 Å and 2 Na at 2.97 Å"}, "lowest_mixture_of_other_formulas": [{"formula": "Na2NpS3", "space_group": "C2/m", "share_of_atoms": 0.4, "formation_energy_eV_per_atom": -1.746, "structure_is_by_analogy": true}, {"formula": "Np2S3", "space_group": "Pnma", "share_of_atoms": 0.282, "formation_energy_eV_per_atom": -2.181, "structure_is_from": "the Materials Project"}, {"formula": "Na3NpPu2S6", "space_group": "C2/m", "share_of_atoms": 0.246, "formation_energy_eV_per_atom": -1.94, "structure_is_from": "Alexandria"}, {"formula": "NaPu5S8", "space_group": "I-4", "share_of_atoms": 0.072, "formation_energy_eV_per_atom": -2.113, "structure_is_by_analogy": true}], "energy_above_that_mixture_meV_per_atom": 29}, "notes_on_the_results": {"notes": ["Through its 6 S, Na shares edges with 4 Na, 4 Np and 2 Pu, and corners with 6 Np. Through its 6 S, Np shares edges with 4 Na, 4 Np and 2 Pu, and corners with 6 Na. Through its 6 S, Pu shares edges with 6 Na and 6 Np.", "The formation energy is relative to bcc Na, α-Np, distorted δ-Pu (not its usual form, antiferromagnetic in r²SCAN, unlike the real metal) and orthorhombic S₈.", "The magnetic order is undecided, since the runs disagree on how the lowest states rank."]}, "run_times": {"relaxation_and_ground_state": ["The learned potential PET-OMat, first guess at the structure, which DFT may not use (15 atoms): 8 s on 4 vCPUs (AMD EPYC).", "r²SCAN single point (15 atoms, 3×3×3 k-mesh, spin-polarised): 83 s on 4 vCPUs (Intel Xeon).", "r²SCAN single point, 13 runs (spin-polarised): from 41 s (15 atoms, 5×5×5 k-mesh, light settings) to 22 min (30 atoms, 108 k-points) on 16 vCPUs, summing to 84 min.", "r²SCAN relaxation, with its SCF unconverged (15 atoms, 5×5×5 k-mesh, spin-polarised): 1.8 min on 16 vCPUs (Intel Xeon).", "r²SCAN relaxation, 2 runs (spin-polarised): 3.7 min (30 atoms, 64 k-points, 2 steps) and 14 min (15 atoms, 5×5×5 k-mesh, 6 steps) on 16 vCPUs (Intel Xeon).", "r²SCAN relaxation (30 atoms, 64 k-points, spin-polarised, 2 steps): 12 min on 32 vCPUs (Intel Xeon).", "r²SCAN single point with band energies, 2 runs (15 atoms, 6×6×6 k-mesh, spin-polarised): 8.1 min (bands at 8 k-points) and 9.4 min (bands at 65 k-points) on 16 vCPUs (Intel Xeon).", "r²SCAN single point with density of states (15 atoms, 4×4×4 k-mesh, 8×8×8 k-mesh for the density of states, spin-polarised): 1.7 min on 16 vCPUs (Intel Xeon).", "r²SCAN+SOC single point with density of states (15 atoms, 4×4×4 k-mesh, 8×8×8 k-mesh for the density of states): 7.1 min on 16 vCPUs (Intel Xeon).", "Together these used 41 vCPU-hours."]}}